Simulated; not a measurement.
{"material": "Mg(0001) on Si-ended V₃Si(111) (A15 structure)", "family": "metal films on silicides and a germanide", "design": {"metal": "Mg(0001)", "substrate": "V3Si(111):Si"}, "interface": "Mg(0001) on Si-ended V₃Si(111) (A15 structure)", "metal_structure": "hcp", "model": "A clean film on a clean face, at 0 K. It is strained to a common cell with at least six of its atoms to a layer, and never to a smaller one or a multiple of that, even where the two lattices match, so it usually meets the face at many different sites. The work of adhesion is the work to part them, or twice the metal's surface energy if that is less. The contact angle follows from it by the Young–Dupré equation.", "method": "r²SCAN+rVV10 with PAW at 450 eV, in the DFT code. The learned potential PET-MAD searched for the face's reconstruction and the film's placing, and DFT relaxed the lowest that it found, with the ceramic's lower half held and the film's outer layers rigid. There is no dipole correction. Each material's crystal and surface energy, and an insulator's band edges, were calculated once beforehand, and aren't among this design's timed runs.", "check_against_measurements": {"summary": "No measurement of wetting was found for these crystals, so the values are unchecked. On insulating oxides and halides, the same method's changes were 0.73 J/m² off, against 0.84 for predicting none.", "properties": {}}, "warnings": ["This face's ending names its highest atoms, or an ionic crystal's highest cation, which needn't make up its whole outer plane."], "work_of_adhesion_J_per_m2": 1.33, "work_to_part_J_per_m2": 2.1, "work_to_part_before_sides_relax_J_per_m2": 2.43, "work_to_part_by_PET_MAD_J_per_m2": 1.91, "given_back_as_sides_relax_J_per_m2": {"film": 0.25, "ceramic": 0.08}, "contact_angle_degrees": 0, "metal_surface_energy_J_per_m2": 0.66, "ceramic_surface_energy_mean_of_both_faces_J_per_m2": 2.97, "first_layer_above_highest_ceramic_atom_angstrom": 1.84, "first_layer_to_nearest_ceramic_atom": {"Mg–V": {"least_angstrom": 2.8, "mean_angstrom": 2.92, "film_atoms": 13, "film_atoms_near_the_least": 13, "near_means_within_angstrom": 0.35}, "Mg–Si": {"least_angstrom": 2.56, "mean_angstrom": 2.92, "film_atoms": 13, "film_atoms_near_the_least": 10, "near_means_within_angstrom": 0.35}}, "in_the_top_angstrom_of_a_cell_of_the_bare_face": "1 Si and 3 V", "area_angstrom2": 113.2, "film_principal_strains": [-0.0039, -0.0039], "angle_as_laid_between_film_shortest_in_plane_bond_and_face_shortest_repeat_degrees": 16.1, "k_mesh": [3, 3, 1], "crystals": ["V₃Si is indexed in Pm-3n, with a = 4.668 Å, as DFT relaxed it. It started from the Crystallography Open Database's entry 2300555, which PET-MAD relaxed first."], "structure_relaxed_by_PET_MAD": {"cell_angstrom": [[0.0, 11.435, 0.0], [-9.903, -5.718, 0.0], [0.0, 0.0, 30.473]], "elements": ["V", "V", "V", "V", "V", "V", "V", "V", "V", "Si", "Si", "Si", "V", "V", "V", "V", "V", "V", "V", "V", "V", "Si", "Si", "Si", "V", "V", "V", "V", "V", "V", "V", "V", "V", "Si", "Si", "Si", "V", "V", "V", "V", "V", "V", "V", "V", "V", "Si", "Si", "Si", "V", "V", "V", "V", "V", "V", "V", "V", "V", "Si", "Si", "Si", "V", "V", "V", "V", "V", "V", "V", "V", "V", "Si", "Si", "Si", "V", "V", "V", "V", "V", "V", "V", "V", "V", "Si", "Si", "Si", "V", "V", "V", "V", "V", "V", "V", "V", "V", "Si", "Si", "Si", "Mg", "Mg", "Mg", "Mg", "Mg", "Mg", "Mg", "Mg", "Mg", "Mg", "Mg", "Mg", "Mg", "Mg", "Mg", "Mg", "Mg", "Mg", "Mg", "Mg", "Mg", "Mg", "Mg", "Mg", "Mg", "Mg", "Mg", "Mg", "Mg", "Mg", "Mg", "Mg", "Mg", "Mg", "Mg", "Mg", "Mg", "Mg", "Mg", "Mg", "Mg", "Mg", "Mg", "Mg", "Mg", "Mg", "Mg", "Mg", "Mg", "Mg", "Mg", "Mg"], "positions_angstrom": [[-2.715, 3.292, 5.5], [-9.317, 3.292, 5.5], [-6.016, -2.425, 5.5], [-4.793, 1.722, 5.5], [-1.492, 7.439, 5.5], [-8.094, -3.996, 5.5], [-2.391, 0.709, 5.5], [-8.994, 0.709, 5.5], [-5.692, 6.427, 5.5], [-6.601, 0.001, 6.13], [-3.3, 5.719, 6.13], [-9.902, -5.716, 6.13], [-0.932, 2.421, 6.718], [-7.534, 2.421, 6.718], [-4.233, 8.139, 6.718], [-8.232, -2.017, 6.717], [-4.931, 3.701, 6.717], [-1.63, 9.419, 6.717], [-0.738, 5.315, 6.718], [-7.341, 5.315, 6.718], [-4.04, -0.403, 6.718], [-3.301, 1.906, 7.518], [-9.903, 1.906, 7.518], [-6.602, -3.811, 7.518], [-5.765, 1.464, 8.037], [-2.464, 7.182, 8.037], [-9.066, -4.253, 8.037], [-1.686, -0.007, 8.036], [-8.288, -0.007, 8.036], [-4.987, 5.711, 8.036], [-2.452, 4.262, 8.037], [-9.054, 4.262, 8.037], [-5.753, -1.455, 8.037], [-9.903, -1.906, 8.747], [-6.602, 3.812, 8.747], [-3.301, -1.906, 8.747], [-4.146, 0.447, 9.412], [-0.845, 6.164, 9.412], [-7.447, 6.164, 9.412], [-1.615, 1.904, 9.413], [-8.218, 1.904, 9.413], [-4.916, 7.621, 9.413], [-4.142, 3.367, 9.413], [-0.841, 9.084, 9.413], [-7.443, -2.351, 9.413], [-6.602, 0.0, 10.086], [-3.301, 5.718, 10.086], [0.0, 0.0, 10.086], [-9.082, -0.46, 10.756], [-5.767, 5.237, 10.768], [-2.476, -0.461, 10.755], [-1.649, 3.822, 10.77], [-8.263, 3.803, 10.758], [-4.962, -1.918, 10.756], [-9.062, -3.34, 10.756], [-5.759, 2.381, 10.755], [-2.482, 8.097, 10.766], [-3.285, 1.928, 11.451], [-0.026, 7.628, 11.451], [-6.59, 7.6, 11.452], [-4.108, 4.283, 12.151], [-0.846, 9.991, 12.096], [-7.428, -1.467, 12.075], [-4.917, 0.018, 12.071], [-1.651, 5.732, 12.147], [-8.222, 5.706, 12.094], [-0.825, 1.463, 12.094], [-7.458, 1.454, 12.073], [-4.133, 7.14, 12.149], [0.026, 3.83, 12.79], [-6.597, 3.785, 12.791], [-3.323, 9.544, 12.786], [-2.365, 3.353, 13.504], [-9.012, 3.339, 13.432], [-5.724, -2.412, 13.47], [-4.94, 1.964, 13.477], [-1.715, 7.708, 13.502], [-8.276, -3.752, 13.439], [-2.503, 0.424, 13.426], [-9.128, 0.456, 13.471], [-5.807, 6.094, 13.497], [-6.6, 0.004, 13.917], [-3.297, 5.717, 14.132], [0.006, 11.44, 13.985], [-0.58, 2.365, 14.805], [-7.288, 2.26, 14.804], [-4.082, 8.157, 14.821], [-8.201, -1.726, 14.798], [-5.002, 3.797, 14.824], [-1.742, 9.751, 14.797], [-0.787, 5.205, 14.824], [-7.562, 5.052, 14.808], [-4.307, -0.529, 14.796], [-3.182, 1.853, 15.255], [-0.011, 7.742, 15.253], [-6.671, -3.878, 15.25], [-19.369, 3.527, 17.297], [-16.495, 5.72, 16.796], [-19.245, 6.403, 17.356], [-11.374, 6.727, 17.192], [-14.533, 7.768, 17.357], [-16.964, 9.309, 17.298], [-9.97, 15.39, 17.152], [-12.416, 9.793, 16.683], [-15.006, 11.576, 16.686], [-18.179, 12.269, 17.179], [-12.164, 12.97, 16.712], [-15.657, 3.004, 17.339], [-13.139, 4.386, 17.292], [-17.122, 4.027, 19.737], [-14.66, 6.004, 19.756], [-17.597, 7.15, 19.738], [-19.315, 1.782, 19.857], [-12.397, 8.36, 19.718], [-15.362, 9.298, 19.883], [-18.464, 10.179, 19.847], [-10.186, 10.625, 19.901], [-13.155, 11.449, 19.519], [-16.223, 12.334, 19.719], [-10.86, 13.661, 19.721], [-13.925, 14.429, 19.883], [-11.616, 5.238, 19.851], [-18.747, 3.528, 22.41], [-16.461, 5.728, 22.41], [-19.508, 6.607, 22.41], [-11.129, 7.047, 22.41], [-14.176, 7.927, 22.41], [-17.223, 8.806, 22.41], [-10.367, 15.404, 22.41], [-11.891, 10.126, 22.41], [-14.938, 11.005, 22.41], [-17.985, 11.885, 22.41], [-12.652, 13.204, 22.41], [-15.7, 2.649, 22.41], [-13.414, 4.848, 22.41], [-16.969, 3.968, 24.973], [-14.684, 6.167, 24.973], [-17.731, 7.047, 24.973], [-19.255, 1.769, 24.973], [-12.398, 8.366, 24.973], [-15.446, 9.246, 24.973], [-18.493, 10.126, 24.973], [-10.113, 10.566, 24.973], [-13.16, 11.445, 24.973], [-16.207, 12.325, 24.973], [-10.875, 13.644, 24.973], [-13.922, 14.524, 24.973], [-11.637, 5.288, 24.973]]}, "structure_relaxed_by_DFT": {"cell_angstrom": [[0.0, 11.435, 0.0], [-9.903, -5.718, 0.0], [0.0, 0.0, 30.473]], "elements": ["V", "V", "V", "V", "V", "V", "V", "V", "V", "Si", "Si", "Si", "V", "V", "V", "V", "V", "V", "V", "V", "V", "Si", "Si", "Si", "V", "V", "V", "V", "V", "V", "V", "V", "V", "Si", "Si", "Si", "V", "V", "V", "V", "V", "V", "V", "V", "V", "Si", "Si", "Si", "V", "V", "V", "V", "V", "V", "V", "V", "V", "Si", "Si", "Si", "V", "V", "V", "V", "V", "V", "V", "V", "V", "Si", "Si", "Si", "V", "V", "V", "V", "V", "V", "V", "V", "V", "Si", "Si", "Si", "V", "V", "V", "V", "V", "V", "V", "V", "V", "Si", "Si", "Si", "Mg", "Mg", "Mg", "Mg", "Mg", "Mg", "Mg", "Mg", "Mg", "Mg", "Mg", "Mg", "Mg", "Mg", "Mg", "Mg", "Mg", "Mg", "Mg", "Mg", "Mg", "Mg", "Mg", "Mg", "Mg", "Mg", "Mg", "Mg", "Mg", "Mg", "Mg", "Mg", "Mg", "Mg", "Mg", "Mg", "Mg", "Mg", "Mg", "Mg", "Mg", "Mg", "Mg", "Mg", "Mg", "Mg", "Mg", "Mg", "Mg", "Mg", "Mg", "Mg"], "positions_angstrom": [[-2.715, 3.292, 5.5], [-9.317, 3.292, 5.5], [-6.016, -2.425, 5.5], [-4.793, 1.722, 5.5], [-1.492, 7.439, 5.5], [-8.094, -3.996, 5.5], [-2.391, 0.709, 5.5], [-8.994, 0.709, 5.5], [-5.692, 6.427, 5.5], [-6.601, 0.001, 6.13], [-3.3, 5.719, 6.13], [-9.902, -5.716, 6.13], [-0.932, 2.421, 6.718], [-7.534, 2.421, 6.718], [-4.233, 8.139, 6.718], [-8.232, -2.017, 6.717], [-4.931, 3.701, 6.717], [-1.63, 9.419, 6.717], [-0.738, 5.315, 6.718], [-7.341, 5.315, 6.718], [-4.04, -0.403, 6.718], [-3.301, 1.906, 7.518], [-9.903, 1.906, 7.518], [-6.602, -3.811, 7.518], [-5.765, 1.464, 8.037], [-2.464, 7.182, 8.037], [-9.066, -4.253, 8.037], [-1.686, -0.007, 8.036], [-8.288, -0.007, 8.036], [-4.987, 5.711, 8.036], [-2.452, 4.262, 8.037], [-9.054, 4.262, 8.037], [-5.753, -1.455, 8.037], [-9.903, -1.906, 8.747], [-6.602, 3.812, 8.747], [-3.301, -1.906, 8.747], [-4.146, 0.447, 9.412], [-0.845, 6.164, 9.412], [-7.447, 6.164, 9.412], [-1.615, 1.904, 9.413], [-8.218, 1.904, 9.413], [-4.916, 7.621, 9.413], [-4.142, 3.367, 9.413], [-0.841, 9.084, 9.413], [-7.443, -2.351, 9.413], [-6.602, 0.0, 10.086], [-3.301, 5.718, 10.086], [0.0, 0.0, 10.086], [-9.064, -0.44, 10.751], [-5.748, 5.259, 10.765], [-2.453, -0.441, 10.755], [-1.681, 3.828, 10.764], [-8.294, 3.814, 10.755], [-4.989, -1.912, 10.751], [-9.058, -3.374, 10.754], [-5.752, 2.352, 10.752], [-2.474, 8.064, 10.763], [-3.285, 1.926, 11.426], [-0.026, 7.627, 11.426], [-6.59, 7.599, 11.426], [-4.133, 4.266, 12.126], [-0.865, 9.972, 12.084], [-7.436, -1.479, 12.061], [-4.903, 0.015, 12.062], [-1.627, 5.722, 12.124], [-8.201, 5.699, 12.085], [-0.833, 1.481, 12.084], [-7.464, 1.461, 12.063], [-4.14, 7.162, 12.125], [0.02, 3.833, 12.713], [-6.591, 3.784, 12.716], [-3.327, 9.534, 12.714], [-2.351, 3.358, 13.477], [-9.002, 3.347, 13.419], [-5.725, -2.414, 13.46], [-4.946, 1.961, 13.46], [-1.731, 7.717, 13.478], [-8.295, -3.753, 13.416], [-2.501, 0.407, 13.416], [-9.127, 0.45, 13.457], [-5.816, 6.077, 13.479], [-6.6, -0.002, 13.884], [-3.298, 5.715, 14.081], [0.001, 11.436, 13.963], [-0.565, 2.38, 14.742], [-7.254, 2.275, 14.72], [-4.106, 8.17, 14.77], [-8.247, -1.706, 14.717], [-5.016, 3.785, 14.772], [-1.765, 9.75, 14.74], [-0.762, 5.193, 14.771], [-7.557, 5.031, 14.742], [-4.301, -0.575, 14.718], [-3.156, 1.85, 15.246], [-0.022, 7.768, 15.244], [-6.711, -3.902, 15.247], [-19.247, 3.495, 17.256], [-16.49, 5.714, 16.762], [-19.265, 6.394, 17.324], [-11.333, 6.767, 17.176], [-14.524, 7.789, 17.329], [-17.037, 9.224, 17.252], [-10.056, 15.387, 17.163], [-12.368, 9.779, 16.685], [-15.04, 11.548, 16.683], [-18.162, 12.174, 17.184], [-12.174, 12.993, 16.695], [-15.662, 2.977, 17.32], [-13.181, 4.466, 17.253], [-17.112, 4.029, 19.729], [-14.679, 6.02, 19.738], [-17.618, 7.133, 19.726], [-19.321, 1.779, 19.828], [-12.423, 8.346, 19.737], [-15.392, 9.309, 19.844], [-18.47, 10.17, 19.822], [-10.204, 10.594, 19.852], [-13.169, 11.447, 19.556], [-16.231, 12.349, 19.739], [-10.856, 13.644, 19.738], [-13.912, 14.438, 19.846], [-11.626, 5.235, 19.821], [-18.749, 3.532, 22.361], [-16.464, 5.731, 22.361], [-19.511, 6.611, 22.361], [-11.132, 7.051, 22.361], [-14.179, 7.93, 22.361], [-17.226, 8.81, 22.361], [-10.37, 15.407, 22.361], [-11.893, 10.129, 22.361], [-14.94, 11.009, 22.361], [-17.988, 11.889, 22.361], [-12.655, 13.208, 22.361], [-15.702, 2.652, 22.361], [-13.417, 4.852, 22.361], [-16.972, 3.972, 24.923], [-14.687, 6.171, 24.923], [-17.734, 7.05, 24.923], [-19.257, 1.773, 24.923], [-12.401, 8.37, 24.923], [-15.448, 9.25, 24.923], [-18.496, 10.129, 24.923], [-10.116, 10.569, 24.923], [-13.163, 11.449, 24.923], [-16.21, 12.328, 24.923], [-10.878, 13.648, 24.923], [-13.925, 14.527, 24.923], [-11.639, 5.291, 24.923]]}, "work_of_adhesion_is_capped": "The calculated work to part is larger than the metal's own work of cohesion, so the work of adhesion is the latter. The work to part is the interface's, and a margin of under about 0.1 J/m² doesn't settle which would break first.", "run_times": ["search of a film's placings with PET-MAD (148 atoms): 138 s on 16 vCPUs (AMD EPYC).", "r²SCAN+rVV10 relaxation of a slab, 5 runs (52 to 148 atoms): 52 to 685 s each on 16 vCPUs (AMD EPYC, Intel Xeon)."]}